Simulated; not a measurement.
{"formula": "SrYAgCl6", "space_group": "P-31c", "property": "band gap", "method": {"name": "HSE06, without phonons or spin–orbit coupling, but for the values that name the coupling", "program": "dft"}, "notes": ["HSE06's band edges were sought on its k-mesh, at points where the ground state's bands lie at or near their edges, and where its own levels pointed to a narrower gap. So a place that symmetry doesn't fix is usually taken from those bands, and is only rough.", "Coordinates of k are in the reciprocal axes of the conventional cell."], "values": {"band_gap_eV": 5.33, "gap_type": "indirect", "valence_top_at": "near k = (0.33, 0.33, 0.43)", "conduction_bottom_at": "Γ", "least_direct_gap_eV": 5.37, "least_direct_gap_at": "Γ", "band_gap_with_spin_orbit_eV": 5.29}, "structure": {"cell": {"a": 6.811, "c": 12.606}, "sites": [["Ag", "2c", "1/3", "2/3", 0.25], ["Sr", "2b", 0, 0, 0], ["Y", "2d", "2/3", "1/3", 0.25], ["Cl", "12i", 0.0112, 0.3559, 0.6291]], "relaxed_in": "r²SCAN+rVV10", "starting_structure": "a calculated one from the Alexandria database"}, "ground_state": {"method": "r²SCAN+rVV10", "program": "dft", "energy_above_hull_meV_per_atom": 35, "band_gap_eV": 4.26, "magnetic_order": "none"}, "notes_on_the_results": {"notes": ["The gap with spin–orbit coupling is HSE06's, less the 0.04 eV that the coupling takes from the gap in r²SCAN on this structure."], "on_the_method": {"known_error": "In our tests on ten ionic halides to which it gave 4 to 6 eV, HSE06 was 1.1 to 2.6 eV narrower than the measured band gap."}}, "run_times": {"this_property": ["HSE06 single point with band energies (18 atoms, 12 k-points, bands at 5 k-points): 43 s on 16 vCPUs (Intel Xeon).", "r²SCAN single point, 2 runs (18 atoms): 16 s (32 k-points) and 26 s (75 k-points) on 4 vCPUs (Intel Xeon).", "r²SCAN single point with band energies, 2 runs (18 atoms, 32 k-points): 12 s (bands at 25 k-points) and 28 s (bands at 20 k-points) on 16 vCPUs (Intel Xeon).", "r²SCAN+SOC single point with band energies (18 atoms, 32 k-points, with a search for the band edges over many further k-points): 28 s on 16 vCPUs (Intel Xeon).", "Together these used 32 vCPU-minutes.", "Of these, the runs added for a study of the band edges with spin–orbit coupling (methods run: r²SCAN, r²SCAN+SOC) used 21 vCPU-minutes.", "A calculation may also rest on runs that weren't added for it."]}}